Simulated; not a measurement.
{"formula": "VMnAlC", "space_group": "P-3m1", "property": "magnetic ground state among collinear orders", "method": {"name": "r²SCAN", "program": "dft", "known_error": "On metals of V to Ni other than oxides and halides in our tests, it told rightly whether a magnet has a net moment or is an antiferromagnet in 82 of 96, made strong magnets' net moments 14% too large on average, and gave moments to 13 of 22 that have no magnetic order. Its competing phases and elements may have used any of our builds. Put on one zero, their energies agreed within 0.13 meV per atom in nine of ten, but about one magnetic run in fifty ended in another state."}, "notes": ["The moments are spins alone, and a site's is that within a sphere whose radius is about 0.4 of its atom's shortest bond.", "A label such as C2 counts that element's sites, in the structure's order.", "Moments that are too large can reverse the polarisation's sign, as they do in iron.", "In our tests r²SCAN made most magnetic metals' net moments too large, a few by over half. A weak moment can be several times too large, and even a large one may not be real."], "caution": "Some of these results are doubtful; see the notes after them.", "values": {"magnetic_order": "ferromagnetic", "kind_of_order_is_decided_in_this_method": false, "net_moment_μB_per_formula_unit": 2.39, "magnetisation_T": 0.6, "site_moments_μB": {"Mn": 2.36, "Al": -0.05, "C2": -0.27}, "spin_polarisation_at_fermi_level_percent": -24, "list_of_orders": [{"order": "parallel spins", "energy_meV_per_magnetic_atom": 0}, {"order": "spins opposed in none of the Mn–Mn pairs at 2.72 Å and all at 10.91 Å", "energy_meV_per_magnetic_atom": 4.4}, {"order": "spins opposed in 1/6 of the Mn–Mn pairs at 2.72 Å and 5/6 at 10.91 Å", "energy_meV_per_magnetic_atom": 99}, {"order": "spins opposed in all of the Mn–Mn pairs at 2.72 Å and none at 10.91 Å", "energy_meV_per_magnetic_atom": 111}]}, "structure": {"cell": {"a": 2.873, "c": 12.943}, "sites": [["V", "2d", "1/3", "2/3", 0.0873], ["Mn", "2d", "1/3", "2/3", 0.4165], ["Al", "2d", "1/3", "2/3", 0.7471], ["C", "1a", 0, 0, 0], ["C", "1b", 0, 0, 0.5]], "relaxed_in": "r²SCAN", "starting_structure": "a calculated one from the Open Quantum Materials Database"}, "ground_state": {"method": "r²SCAN", "program": "dft", "energy_above_hull_meV_per_atom": 65}, "notes_on_the_results": {"notes": ["By their coarse meshes of k-points, the list's energies can be several meV off.", "The polarisation is averaged over about 0.1 eV, and is negative since it favours the minority spin.", "The magnetic order is undecided, since the lowest states are too close to rank with confidence. One of them has opposed spins and no net moment, and the values are for another.", "This is the lowest state found from 17 collinear starts. The list's distances and energies, per Mn, are from rougher runs with fewer k-points, on the structure relaxed from parallel spins. With the full k-points, and relaxed only where that promised a gain, the best other state lies 2.1 meV per Mn higher. The list leaves out further states, from +113 up."]}}